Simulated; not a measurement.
{"formula": "Ba2YRhO6", "space_group": "Fm-3m", "property": "Bader charges", "method": {"name": "r²SCAN, with Bader's analysis of the density", "program": "our DFT code", "known_error": "In our tests on over 100 crystals, our DFT code's and VASP's mean charges of an element differed by 0.01 e in the median, and by about 0.3 e at most, in perchlorates, where our DFT code's match a calculation with all the electrons."}, "notes": ["A Bader charge is not an oxidation state: in a salt it's usually smaller, and in an alloy it also counts how the atoms share the space.", "Our own script averages the atoms' charges, and gives any maximum of the density on a bond between two like atoms of a non-metal or metalloid to those atoms.", "Electrons between the atoms, as in an electride, count as an atom's unless the density has a maximum there.", "The remaining notes are on the crystal's structure and ground state.", "Without a U, r²SCAN can turn an insulating oxide or halide with moments into a metal.", "r²SCAN can give a metal moments that are too large, or that the real one lacks, and can choose the wrong order."], "caution": "The crystal's structure or ground state is in some doubt; see the notes after the results.", "structure": {"cell": {"a": 8.334}, "sites": [["Ba", "8c", 0.25, 0.25, 0.25], ["Y", "4a", 0, 0, 0], ["Rh", "4b", 0.5, 0.5, 0.5], ["O", "24e", 0.2652, 0, 0]], "relaxed_in": "r²SCAN", "starting_structure": "a calculated one from the Alexandria database"}, "values": {"mean_charges_e": {"Ba": 1.58, "Y": 2.17, "Rh": 1.85, "O": -1.2}, "mean_basin_volumes_Å3": {"Ba": 22.4, "Y": 11.6, "Rh": 9.9, "O": 13.1}}, "ground_state": {"method": "r²SCAN", "program": "our DFT code", "energy_above_hull_meV_per_atom": 0, "magnetic_order": "ferromagnetic"}, "notes_on_the_results": {"notes": ["The remaining notes are on the crystal's structure and ground state.", "The Rh ions lie on a symmetry axis and, by a rough count from the net moment, may have their d level partly filled. Uniform strains that split it led to no clearly lower state, but no run started from a Jahn–Teller distortion that alternates from ion to ion. So r²SCAN could have missed a gap that needs such a distortion, or an order of the orbitals or charges.", "The ground state leaves out spin–orbit coupling, which is strong on Rh, and can change or remove the moments, and with them the order and any gap."]}, "run_times": {"this_property": ["Our DFT code, r²SCAN single point with Bader charges (10 atoms, 1,024 k-points, spin-polarised): 29 s on 4 vCPUs (AMD EPYC)."]}}